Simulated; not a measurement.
{"formula": "MgRhCu4", "space_group": "F-43m", "property": "electric field gradients and quadrupole couplings", "method": {"name": "r²SCAN", "program": "dft", "known_error": "In our tests on 74 crystals, 83 quadrupole couplings of various elements lay typically 10% from the measured ones, and within 25% four times in five, though small ones can be far off."}, "notes": ["The gradients are for atoms at rest. Vzz is the tensor's principal value of largest size. A coupling is the size of eQVzz/h, for the isotope's tabulated quadrupole moment Q (Stone, IAEA, INDC(NDS)-0833, 2021)."], "values": {"sites": {"Mg": {"Vzz_1e21_V_per_m2": 0.0}, "Rh": {"Vzz_1e21_V_per_m2": 0.0}, "Cu": {"Vzz_1e21_V_per_m2": -1.62, "asymmetry": 0.0, "Vzz_axis": "along ⟨111⟩", "isotope": "63Cu", "quadrupole_coupling_size_MHz": 8.63, "highest_NQR_line_MHz": 4.32}}}, "structure": {"cell": {"a": 6.762}, "sites": [["Mg", "4a", 0, 0, 0], ["Rh", "4c", 0.25, 0.25, 0.25], ["Cu", "16e", 0.6249, 0.6249, 0.6249]], "relaxed_in": "r²SCAN", "starting_structure": "a calculated one from the Alexandria database"}, "ground_state": {"method": "r²SCAN", "program": "dft", "energy_above_hull_meV_per_atom": 72, "magnetic_order": "none"}, "notes_on_the_results": {"notes": ["Among the atoms of Cu, Vzz lies along 4 different directions.", "By Löwdin's projections, Cu's d orbitals hold 9.80 electrons, and dxy + dx²−y² − (dxz + dyz)/2 − dz² is +0.04, with z along the axis of Vzz. These counts move charge from anions to cations, so they compare only between sites with like neighbours, and to about 0.03 electron. A positive imbalance makes Vzz more positive, but uneven p orbitals, which aren't counted, often outweigh it."]}, "run_times": {"this_property": ["r²SCAN single point with electric field gradients, 2 runs (6 atoms): 14 s (13×13×13 k-mesh) and 23 s (17×17×17 k-mesh) on 4 vCPUs (AMD EPYC).", "r²SCAN single point (6 atoms, 11×11×11 k-mesh): 13 s on 4 vCPUs (AMD EPYC).", "Together these used 3.3 vCPU-minutes."]}}